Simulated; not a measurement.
{"material": "amorphous SiO₂/largely crystalline HfO₂ with an oxide layer of 50% Dy and 50% Po", "family": "dipole layers between amorphous silica and largely crystalline hafnia", "design": {"dopant": "Dy", "codopant": "Po", "share": 50}, "added_cations_1e14_per_cm2": {"Dy": 3.63, "Po": 3.63}, "method": "Learned potentials made this structure. NEP89 quenched the two films, and PET-MAD relaxed them, and then, with every mass set to 25 u, melted the middle of the stack at 5000 K, held it at 3200 K for 4.5 ps, cooled it to 1400 K in 9 ps and then to 100 K, and relaxed it. r²SCAN in our DFT code at 500 eV (PAW, Γ point, dipole correction) then relaxed it for up to 12 steps, towards 0.12 eV/Å. Atoms tagged 0 stayed where the potentials put them, and those tagged 2 moved as one body. The undoped stacks' and crystalline oxides' values were calculated beforehand in our DFT code, with the same PAW files. A threshold shift is the vacuum step of a blank, which is the same stack with a layer of HfO₂, less this stack's. The learned potential is poor for open 4f shells, so it melted Y in place of Dy, and only the DFT relaxation tells the two apart. There Dy is trivalent, with its 4f electrons held in the core, so their levels are left out of the gap.", "check_against_measurements": "This method missed its check: for six elements, differences between mean shifts were 0.32 V off, where 0.25 was allowed and predicting no change gives 0.44. That supports a large change's direction, and not its size. The other quantities are unchecked. Measured with Dy alone, in other stacks: about −0.25 V from a 1 nm cap, of which an unknown share reached the interface (Van Elshocht et al., Journal of Vacuum Science and Technology B 27, 209, 2009). No measured shift was compared for Po.", "limits": "There is no silicon channel, gate metal or fixed charge, and the layer was put at the interface by hand. The potentials have no explicit long-range electrostatics. PET-MAD's energies favour large dipoles more than r²SCAN's do, so it probably exaggerates differences between layers. The slab's free faces can set its gap. The melt's height is fixed by an assumed volume for each oxide, which the added thickness mostly repeats.", "note": "This is one small glass. Its step scatters from glass to glass by 0.6 to 1.2 V, depending on the layer, so only the mean of many is a prediction. A state's shares are as our DFT code divides it among the atoms, and another division would give other shares.", "caution": "Some of these results are doubtful; see the notes after them.", "zero_of_the_shifts": "The blank only adds HfO₂ to HfO₂, which should shift nothing, yet its vacuum step lies 0.26 ± 0.05 V from that of the stack with no layer, for an unknown cause. So the zero of these shifts is unsure by about that much, and those from the blank were mostly more negative than the measured ones.", "threshold_shift_of_all_cells_V": {"mean": -0.681, "standard_error": 0.073, "cells": 126, "mean_from_the_stack_with_no_layer": -0.402}, "r2SCAN": {"vacuum_step_hafnia_less_silica_eV": -0.837, "slab_gap_eV": 3.103, "highest_filled_state_shares": {"Si": 0.0, "O": 0.95, "Hf": 0.04, "Dy": 0.01, "Po": 0.0}, "lowest_empty_state_shares": {"Si": 0.03, "O": 0.48, "Hf": 0.02, "Dy": 0.0, "Po": 0.47}, "threshold_shift_V": -1.016, "largest_force_left_eV_per_angstrom": 0.28, "dopants": {"Dy": {"effective_coordination_number": 6.31, "oxygen_bond_angstrom": 2.286, "share_of_its_oxygens_on_Si": 0.24, "share_of_its_oxygens_on_Hf": 0.76}, "Po": {"effective_coordination_number": 3.28, "oxygen_bond_angstrom": 2.045, "share_of_its_oxygens_on_Si": 0.5, "share_of_its_oxygens_on_Hf": 0.36}}, "Si_O_Si_bridges": 42, "oxygens_on_one_Si": 12, "O_O_bonds": 0}, "structure_from_the_learned_potentials": {"cell_angstrom": [10.5, 10.5, 29.0], "elements": "Si Si Si O O O O O Si O O O O O O O O O Si O Si O O O Si O O O O O Si O Si O O Si Si O Si Si Si O O O Si O O O Si O O Si O Si Si O O O O O O O O Si O O O Si Si O Si Si Hf O O Hf Hf O Hf O O O O O O Hf O Hf O Hf Hf O O Hf Hf O O O O Hf O O Hf O O O O Hf Hf Hf O Hf O O O O O Hf O O O O O Hf O Hf Hf O Hf O O O Hf O Hf O O O O O Hf O O O Dy O O Po O O Dy Dy O Po Po Dy O O O O O O O O Po O", "tags": "1010001100100101101101001010101101011000111101100110110100011001010110001221222122211212222212121222111211211122111121211121212211112222212111211111111111111111111111", "positions_angstrom": [[6.167, 9.418, 10.364], [5.356, 6.507, 5.691], [5.485, 1.668, 9.03], [4.18, 5.397, 5.53], [1.628, 4.806, 5.458], [1.114, 8.47, 7.625], [5.105, 2.767, 10.116], [4.879, 4.242, 12.395], [8.049, 5.33, 5.902], [6.78, 2.412, 8.355], [3.054, 0.493, 12.184], [6.089, 2.103, 5.839], [2.906, 4.525, 7.754], [3.554, 8.722, 13.809], [0.042, 10.028, 5.826], [7.744, 9.647, 10.015], [4.112, 6.175, 14.51], [6.75, 5.894, 5.097], [2.827, 5.589, 8.997], [9.82, 6.991, 16.35], [1.043, 8.726, 6.032], [5.545, 8.134, 9.573], [2.514, 9.02, 5.473], [9.442, 9.755, 8.159], [0.366, 1.747, 9.332], [4.476, 9.098, 7.377], [10.197, 7.334, 12.021], [7.927, 3.803, 6.411], [1.228, 9.294, 12.883], [8.487, 1.21, 6.608], [0.144, 4.677, 10.316], [1.597, 1.093, 10.14], [0.017, 8.71, 8.782], [8.259, 4.686, 13.926], [3.513, 2.834, 5.817], [2.616, 9.97, 13.364], [8.579, 0.271, 10.836], [0.571, 7.324, 5.372], [4.574, 1.642, 6.19], [4.758, 7.742, 8.211], [4.268, 3.794, 10.971], [9.43, 1.287, 9.951], [5.492, 0.275, 9.826], [9.437, 9.919, 11.938], [0.358, 5.767, 5.811], [0.534, 3.305, 9.603], [0.673, 9.048, 10.226], [5.62, 6.753, 7.273], [9.351, 6.058, 8.337], [1.41, 5.648, 9.859], [9.211, 5.046, 9.573], [4.083, 9.208, 5.796], [3.936, 5.125, 10.089], [2.05, 1.662, 11.612], [9.804, 0.37, 7.03], [9.591, 7.442, 9.08], [4.896, 7.964, 5.072], [0.142, 5.61, 7.432], [4.504, 1.344, 7.795], [6.074, 9.18, 11.967], [2.83, 3.086, 11.327], [0.369, 1.413, 7.735], [4.37, 0.25, 5.372], [3.443, 7.611, 15.047], [9.456, 5.36, 5.076], [10.207, 4.654, 11.893], [3.315, 7.041, 8.377], [0.16, 8.848, 11.775], [2.242, 2.011, 15.164], [8.207, 6.273, 7.223], [3.06, 4.377, 6.13], [7.349, 2.369, 6.819], [6.446, 7.569, 18.246], [10.018, 5.442, 23.872], [6.521, 8.249, 23.928], [8.455, 0.278, 19.694], [1.271, 9.4, 23.497], [10.02, 0.192, 23.873], [8.268, 4.149, 23.501], [6.713, 3.942, 19.7], [1.27, 7.93, 22.106], [1.268, 5.406, 21.914], [3.018, 5.442, 23.868], [9.741, 4.458, 16.167], [2.472, 9.87, 17.901], [3.02, 1.566, 22.398], [8.144, 1.851, 14.376], [8.271, 9.399, 23.501], [6.516, 2.999, 23.929], [6.518, 1.563, 22.403], [1.269, 4.15, 23.496], [8.267, 2.678, 22.115], [1.596, 4.335, 17.747], [3.02, 6.816, 22.398], [8.304, 5.134, 19.876], [4.778, 0.155, 21.915], [6.515, 1.027, 20.197], [3.02, 8.252, 23.924], [4.775, 5.406, 21.916], [4.77, 4.15, 23.498], [3.015, 6.604, 20.242], [2.984, 9.272, 20.21], [1.375, 0.156, 19.684], [8.27, 7.929, 22.112], [3.14, 2.074, 16.496], [8.261, 1.688, 18.239], [8.268, 5.403, 21.918], [4.633, 0.056, 19.896], [8.168, 5.9, 15.847], [1.286, 5.349, 19.689], [4.772, 7.93, 22.11], [10.017, 1.564, 22.401], [1.37, 6.887, 18.231], [1.195, 4.804, 14.529], [1.948, 7.221, 15.447], [6.481, 6.54, 20.226], [8.269, 0.154, 21.918], [3.159, 8.046, 18.556], [6.519, 5.44, 23.875], [10.05, 1.313, 20.379], [7.076, 3.942, 16.513], [0.83, 2.001, 12.587], [1.268, 0.155, 21.914], [3.0, 2.747, 18.478], [10.022, 8.251, 23.924], [6.369, 2.609, 18.117], [4.773, 9.4, 23.499], [1.267, 2.679, 22.107], [0.905, 5.745, 16.311], [9.995, 4.17, 19.394], [7.806, 8.978, 18.864], [10.008, 6.59, 20.265], [6.521, 6.813, 22.402], [4.77, 2.68, 22.109], [10.019, 6.815, 22.4], [6.52, 0.19, 23.877], [3.021, 0.192, 23.867], [5.084, 9.137, 18.558], [3.017, 3.002, 23.922], [10.241, 9.688, 19.141], [4.746, 5.198, 19.759], [3.069, 1.419, 20.261], [10.02, 3.001, 23.926], [8.116, 6.16, 18.186], [10.134, 2.81, 17.575], [4.712, 3.875, 18.191], [2.912, 4.115, 20.005], [7.141, 10.332, 13.427], [4.676, 1.349, 18.362], [7.556, 1.078, 11.816], [9.724, 7.797, 18.387], [10.053, 3.229, 13.892], [5.512, 0.822, 13.948], [2.935, 4.905, 13.345], [8.491, 6.165, 12.436], [4.181, 0.061, 16.526], [3.105, 3.02, 14.163], [6.022, 1.557, 16.342], [8.253, 7.2, 14.103], [1.263, 1.707, 18.425], [4.092, 8.336, 16.328], [6.81, 7.27, 16.364], [4.642, 6.564, 18.303], [0.682, 2.195, 15.49], [6.397, 2.82, 14.793], [2.551, 0.417, 14.724]]}, "structure_after_r2SCAN": {"cell_angstrom": [10.5, 10.5, 29.0], "elements": "Si Si Si O O O O O Si O O O O O O O O O Si O Si O O O Si O O O O O Si O Si O O Si Si O Si Si Si O O O Si O O O Si O O Si O Si Si O O O O O O O O Si O O O Si Si O Si Si Hf O O Hf Hf O Hf O O O O O O Hf O Hf O Hf Hf O O Hf Hf O O O O Hf O O Hf O O O O Hf Hf Hf O Hf O O O O O Hf O O O O O Hf O Hf Hf O Hf O O O Hf O Hf O O O O O Hf O O O Dy O O Po O O Dy Dy O Po Po Dy O O O O O O O O Po O", "tags": "1010001100100101101101001010101101011000111101100110110100011001010110001221222122211212222212121222111211211122111121211121212211112222212111211111111111111111111111", "positions_angstrom": [[6.232, 9.389, 10.371], [5.356, 6.507, 5.691], [5.499, 1.656, 9.03], [4.18, 5.397, 5.53], [1.628, 4.806, 5.458], [1.114, 8.47, 7.625], [5.124, 2.728, 10.144], [4.986, 4.401, 12.297], [8.049, 5.33, 5.902], [6.78, 2.412, 8.355], [3.275, 0.721, 12.116], [6.089, 2.103, 5.839], [2.906, 4.525, 7.754], [3.779, 8.926, 13.702], [0.042, 10.028, 5.826], [7.837, 9.598, 10.168], [4.282, 6.369, 14.49], [6.75, 5.894, 5.097], [2.868, 5.588, 8.978], [10.015, 7.378, 16.119], [1.043, 8.726, 6.032], [5.59, 8.132, 9.55], [2.514, 9.02, 5.473], [9.442, 9.755, 8.159], [0.38, 1.73, 9.346], [4.476, 9.098, 7.377], [10.474, 7.408, 12.191], [7.927, 3.803, 6.411], [1.492, 9.482, 12.759], [8.487, 1.21, 6.608], [0.201, 4.669, 10.26], [1.656, 1.141, 10.138], [0.017, 8.71, 8.782], [8.559, 5.08, 13.833], [3.513, 2.834, 5.817], [2.849, 10.188, 13.293], [8.636, 0.266, 11.002], [0.571, 7.324, 5.372], [4.574, 1.642, 6.19], [4.758, 7.742, 8.211], [4.342, 3.859, 10.928], [9.474, 1.251, 10.046], [5.61, 0.255, 9.798], [9.564, 9.906, 12.033], [0.358, 5.767, 5.811], [0.528, 3.301, 9.522], [0.703, 9.065, 10.202], [5.62, 6.753, 7.273], [9.351, 6.058, 8.337], [1.462, 5.645, 9.822], [9.232, 5.041, 9.564], [4.083, 9.208, 5.796], [4.047, 5.167, 10.002], [2.153, 1.796, 11.567], [9.804, 0.37, 7.03], [9.598, 7.436, 9.103], [4.896, 7.964, 5.072], [0.142, 5.61, 7.432], [4.504, 1.344, 7.795], [6.038, 9.083, 11.963], [2.857, 3.247, 11.24], [0.369, 1.413, 7.735], [4.37, 0.25, 5.372], [3.58, 7.834, 14.925], [9.456, 5.36, 5.076], [10.341, 4.728, 11.825], [3.315, 7.041, 8.377], [0.345, 8.936, 11.801], [2.481, 2.252, 15.067], [8.207, 6.273, 7.223], [3.06, 4.377, 6.13], [7.349, 2.369, 6.819], [6.713, 7.968, 18.138], [10.302, 5.844, 23.709], [6.805, 8.65, 23.765], [8.758, 0.641, 19.564], [1.555, 9.802, 23.334], [10.304, 0.593, 23.71], [8.552, 4.551, 23.338], [7.009, 4.33, 19.579], [1.554, 8.332, 21.943], [1.552, 5.807, 21.751], [3.302, 5.844, 23.705], [9.942, 4.832, 16.09], [2.698, 10.219, 17.806], [3.304, 1.968, 22.235], [8.536, 2.299, 14.537], [8.555, 9.8, 23.338], [6.8, 3.401, 23.766], [6.802, 1.964, 22.24], [1.553, 4.552, 23.333], [8.551, 3.08, 21.952], [1.868, 4.685, 17.583], [3.304, 7.218, 22.235], [8.589, 5.542, 19.72], [5.062, 0.557, 21.752], [6.767, 1.469, 19.975], [3.304, 8.654, 23.76], [5.059, 5.808, 21.753], [5.054, 4.551, 23.335], [3.26, 6.98, 20.064], [3.256, 9.613, 20.08], [1.64, 0.52, 19.534], [8.554, 8.331, 21.949], [3.445, 2.346, 16.346], [8.544, 2.045, 18.111], [8.552, 5.804, 21.755], [4.84, 0.369, 19.759], [8.337, 6.306, 15.731], [1.558, 5.711, 19.529], [5.056, 8.332, 21.947], [10.301, 1.965, 22.238], [1.61, 7.234, 18.014], [1.398, 5.032, 14.41], [2.043, 7.468, 15.09], [6.778, 6.934, 20.071], [8.552, 0.555, 21.755], [3.397, 8.37, 18.384], [6.803, 5.842, 23.712], [10.338, 1.708, 20.209], [7.26, 4.452, 16.275], [0.959, 2.085, 12.574], [1.552, 0.557, 21.751], [3.258, 3.099, 18.313], [10.306, 8.653, 23.761], [6.601, 2.811, 18.204], [5.057, 9.802, 23.336], [1.551, 3.08, 21.944], [1.079, 6.066, 16.155], [10.263, 4.559, 19.238], [8.069, 9.36, 18.742], [10.276, 6.993, 20.073], [6.805, 7.215, 22.239], [5.054, 3.082, 21.946], [10.302, 7.216, 22.237], [6.804, 0.592, 23.714], [3.305, 0.594, 23.704], [5.328, 9.504, 18.347], [3.301, 3.404, 23.759], [10.495, 10.06, 18.993], [5.028, 5.545, 19.615], [3.336, 1.786, 20.111], [10.304, 3.403, 23.762], [8.365, 6.546, 17.997], [10.384, 3.144, 17.454], [5.021, 4.165, 18.102], [3.178, 4.487, 19.84], [7.128, 9.996, 13.487], [4.884, 1.641, 18.229], [7.579, 0.966, 12.019], [9.99, 8.185, 18.19], [10.289, 3.49, 13.83], [5.633, 0.416, 14.327], [3.123, 5.166, 13.277], [8.671, 6.409, 12.295], [4.504, 0.336, 16.369], [3.273, 3.25, 14.009], [6.347, 1.925, 16.329], [8.098, 7.559, 13.819], [1.537, 2.07, 18.277], [4.101, 8.549, 16.265], [7.057, 7.779, 16.224], [4.937, 6.904, 18.178], [0.946, 2.494, 15.448], [6.77, 3.137, 14.802], [2.734, 0.642, 14.641]]}, "notes_on_the_results": {"known_limit": "Where our DFT code holds a lanthanide's 4f shell in the core, it uses pslibrary's PAW files with an added f projector. That projector was set by agreement with VASP, so a repeat in VASP isn't wholly independent. "}, "run_times": ["melt and quench of 2 cells with the learned potential PET-MAD, 64 runs (166 atoms): 2,064 to 7,037 s each on 4 vCPUs (AMD EPYC, Intel Xeon).", "r²SCAN relaxation in our DFT code, 128 runs (166 atoms): 518 to 2,985 s each on 16 vCPUs (AMD EPYC, Intel Xeon).", "HSE06 single point in our DFT code, 4 runs (166 atoms): 875 to 1,582 s each on 16 vCPUs (AMD EPYC, Intel Xeon)."]}